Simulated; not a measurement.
{"formula": "Ag3SbSe4", "space_group": "I-42m", "property": "Bader charges", "method": {"name": "r²SCAN+rVV10, with Bader's analysis of the density", "program": "our DFT code", "known_error": "In our tests on over 100 crystals, our DFT code's and VASP's mean charges of an element differed by 0.01 e in the median, and by about 0.3 e at most, in perchlorates, where our DFT code's match a calculation with all the electrons."}, "notes": ["A Bader charge is not an oxidation state: in a salt it's usually smaller, and in an alloy it also counts how the atoms share the space.", "Our own script averages the atoms' charges, and gives any maximum of the density on a bond between two like atoms of a non-metal or metalloid to those atoms.", "Electrons between the atoms, as in an electride, count as an atom's unless the density has a maximum there.", "The values leave out spin–orbit coupling.", "The remaining notes are on the crystal's structure and ground state.", "r²SCAN+rVV10 puts Cu's and Ag's filled d levels too high, so such a compound's gap is typically 0.6 to 1.1 eV too narrow, and can close."], "structure": {"cell": {"a": 6.041, "c": 11.893}, "sites": [["Ag", "2a", 0, 0, 0], ["Ag", "4d", 0, 0.5, 0.25], ["Sb", "2b", 0, 0, 0.5], ["Se", "8i", 0.2413, 0.2413, 0.3765]], "relaxed_in": "r²SCAN+rVV10", "starting_structure": "a calculated one from the Alexandria database"}, "values": {"mean_charges_e": {"Ag": 0.33, "Sb": 1.16, "Se": -0.54}, "mean_basin_volumes_Å3": {"Ag": 23.7, "Sb": 23.6, "Se": 30.6}}, "ground_state": {"method": "r²SCAN+rVV10", "program": "our DFT code", "energy_above_hull_meV_per_atom": 52, "magnetic_order": "none"}, "run_times": {"this_property": ["Our DFT code, r²SCAN+rVV10 single point with Bader charges (8 atoms, 432 k-points): 25 s on 4 vCPUs (AMD EPYC)."]}}